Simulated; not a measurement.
{"formula": "LaScCu2", "space_group": "P4/mmm", "property": "optical response and colour of a metal", "method": {"name": "r²SCAN", "program": "dft", "known_error": "In our tests on 21 metals, its reflectance near 633 nm missed the measured one by 4 percentage points in the median, but by 19 to 28 in copper, TiN and AuAl₂, and in an earlier test by 38 in VN."}, "notes": ["The spectrum is that of independent particles, without local fields or spin–orbit coupling. The free electrons' damping isn't calculated, but taken as 0.1 eV. The transitions between bands are smeared by 0.1 eV, and their lifetimes, which would smooth peaks and dips, are left out.", "A reflectance is a flat surface's at normal incidence, and the colour is that of its mirror reflection in daylight. They and ε are means over polarisations. The film is free-standing and has that mean ε, and the sunlight is AM1.5G. The sphere is far smaller than the wavelength, and a value for a range is a mean over photon energy.", "r²SCAN puts the filled d bands of Cu too high, so any transitions from them begin too low, in a true metal by some tenths of an eV. r²SCAN misplaces the f levels of La, so the transitions from or to them are unreliable.", "The lowest plasmon is taken as the first energy at which ε₁ rises through zero with an ε₂ under 2, or under 5 if that zero is sharp. The strongest peak of energy loss can lie far higher. Over 8 eV ε₁ often grazes zero, so the plasmon can be many eV wide, and another zero could have counted. Its energy hasn't been tested against measurement."], "structure": {"cell": {"a": 3.37, "c": 7.096}, "sites": [["La", "1a", 0, 0, 0], ["Sc", "1b", 0, 0, 0.5], ["Cu", "2h", 0.5, 0.5, 0.3044]], "relaxed_in": "r²SCAN", "starting_structure": "a calculated one from the Alexandria database"}, "values": {"unscreened_plasma_energy_of_free_electrons_eV": 4.89, "least_unscreened_plasma_energy_over_polarisations_eV": 4.23, "polarisation_of_plasmon_and_onset": "across c", "lowest_plasmon_eV": 11.92, "interband_onset_eV": null, "reflectance_percent": {"450 nm": 51, "550 nm": 49, "633 nm": 51, "650 nm": 51}, "permittivity_at_633_nm": {"ε1": -2.3, "ε2": 13}, "interband_ε2": {"0.5 eV": 69, "0.75 eV": 55, "1 eV": 31, "1.25 eV": 16, "1.5 eV": 13, "2 eV": 13, "3 eV": 10, "5 eV": 7.3}, "plasmonic_quality_−ε1/ε2_at_633_nm": 0.17, "colour_CIELAB": {"L*": 76, "a*": 1, "b*": 0, "C*": 1}, "sunlight_absorbed_by_an_opaque_piece_percent": 39, "daylight_through_a_10_nm_film_percent": 33, "width_of_hyperbolic_range_eV": 0.0, "absorption_of_a_small_sphere_in_water_um2_per_um3": {"400 to 700 nm": 21, "700 to 1350 nm": 7.1}, "mean_interband_ε2_from_800_to_2500_nm": 35}, "ground_state": {"method": "r²SCAN", "program": "dft", "energy_above_hull_meV_per_atom": 42, "magnetic_order": "none"}, "notes_on_the_results": {"notes": ["The free electrons' plasma energy is 4.89 eV (5.2 across c and 4.2 along c). The plasmon is given for light polarised across c, where the crystal conducts best. That polarisation's ε₁ first rises through zero at 2.05 eV, but with an ε₂ of 13 that is too damped to count as a plasmon. The lowest zero that is sharp, or has little loss, is the plasmon at 11.92 eV.", "For light polarised across c, the ε₂ of the transitions between bands is already over 1 at 0.3 eV, the lowest energy that is looked at, so no onset is given. A clear window, in which it stays under 1 just above the plasmon, is looked for only where the plasmon lies under 5 eV.", "At 633 nm, by axis, ε is −0.61 + 13i across c and −5.7 + 15i along c. Depending on the polarisation, it reflects 47% across c and 58% along c, a contrast of 11 points.", "The absorption of a small sphere of it in water has no strong, clear peak between 0.5 and 5 eV, but rises to 69 μm² per μm³ by 5 eV. The sphere's plasmon needs ε₁ near −3.5 and a small ε₂.", "From 2.05 eV to 2.48 eV, ε₁ is negative for one polarisation and positive for another, and that is the widest of several such stretches. But to count as hyperbolic it has to be larger in size than ε₂ in both, and no such range is 0.05 eV wide. Within that stretch it comes nearest at 2.24 eV, where ε is 1.4 + 14i across c and −5.0 + 10i along c."]}, "run_times": {"this_property": ["r²SCAN single point with independent-particle optics (4 atoms, 726 k-points, 363-point k-mesh for the optics, 73 bands, k·p interpolation between the k-points): 33 s on 4 vCPUs (AMD EPYC)."]}}